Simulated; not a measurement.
{"formula": "TiAsTe", "space_group": "Immm", "property": "band gap", "method": {"name": "HSE06, without phonons or spin–orbit coupling, but for the values that name the coupling", "program": "dft", "known_error": "In our tests HSE06 closed several narrow gaps, of up to 0.3 eV, and an optical one of 0.75 eV. A zero can also be false where the real crystal has a lower symmetry."}, "notes": ["The calculation keeps the crystal's symmetry, so it could miss a gap that needs orbitals or charges to order, or atoms to pair."], "values": {"band_gap_eV": 0.0, "band_gap_with_spin_orbit_eV": 0.0}, "structure": {"cell": {"a": 3.597, "b": 5.267, "c": 12.854}, "sites": [["Ti", "4i", 0, 0, 0.3824], ["As", "4g", 0, 0.247, 0], ["Te", "4j", 0.5, 0, 0.2107]], "relaxed_in": "r²SCAN", "starting_structure": "a measured one from the Crystallography Open Database"}, "ground_state": {"method": "r²SCAN", "program": "dft", "energy_above_hull_meV_per_atom": 14, "band_gap_eV": 0.0, "band_gap_with_spin_orbit_eV": 0.0, "magnetic_order": "none"}, "notes_on_the_results": {"notes": ["The valence and conduction bands overlap, by at least 0.41 eV.", "When HSE06 is made self-consistent with spin–orbit coupling, any gap is still under 0.05 eV."]}, "run_times": {"this_property": ["HSE06 single point with band energies (6 atoms, 135 k-points, bands at 8 k-points): 69 s on 16 vCPUs (AMD EPYC).", "HSE06 single point (6 atoms, 135 k-points): 29 s on 16 vCPUs (Intel Xeon).", "HSE06+SOC single point with band energies (6 atoms, 135 k-points, bands at 4 k-points): 3.9 min on 16 vCPUs (AMD EPYC).", "Together these used 88 vCPU-minutes."]}}